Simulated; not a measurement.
{"formula": "Sr2IrGa6", "space_group": "P-3m1", "property": "Mössbauer parameters", "of": {"nucleus": "193Ir"}, "method": {"name": "r²SCAN", "program": "dft", "known_error": "These runs use's own PAW data, which differ from the ground state's."}, "notes": ["Spin–orbit coupling is left out, which can move the gradients at and beside Ir. In our tests it moved some heavy elements' by next to nothing, and Bi's in Bi₂Se₃ by over half."], "values": {"sites": {"Ir": {"isomer_shift_mm_per_s": -0.07, "quadrupole_splitting_mm_per_s": -1.18, "Vzz_1e21_V_per_m2": -7.64, "asymmetry": 0, "Vzz_axis": "along c"}}}, "structure": {"cell": {"a": 5.988, "c": 5.853}, "sites": [["Sr", "2d", "1/3", "2/3", 0.1568], ["Ir", "1a", 0, 0, 0], ["Ga", "6i", 0.1672, 0.8328, 0.672]], "relaxed_in": "r²SCAN", "starting_structure": "a calculated one from the Alexandria database"}, "ground_state": {"method": "r²SCAN", "program": "dft", "energy_above_hull_meV_per_atom": 98, "magnetic_order": "none"}, "notes_on_the_results": {"notes": ["The parameters are for atoms at rest. Velocities are for the γ ray of 73 keV. The splitting has the sign of eQVzz, for the ground level's tabulated quadrupole moment Q of +751 mb (Stone, IAEA, INDC(NDS)-0833, 2021).", "By Löwdin's projections in the DFT code, Ir's d orbitals hold 8.05 electrons, and dxy + dx²−y² − (dxz + dyz)/2 − dz² is +0.02, with z along the axis of Vzz. These counts move charge from anions to cations, so they compare only between sites with like neighbours, and to about 0.03 electron. A positive imbalance makes Vzz more positive, but uneven p orbitals, which aren't counted, often outweigh it.", "The isomer shift is against Ir metal, from the density at the nucleus by a straight line that is fitted to the measured shifts of 7 sites. So few sites make the known error itself unsure, and five of them are complex ions, which we calculated in salts of our own choice."]}, "run_times": {"this_property": ["r²SCAN single point with electric field gradients (9 atoms, 2,688 k-points): 69 s on 4 vCPUs (Intel Xeon).", "r²SCAN single point with electric field gradients on a coarser k-mesh as a check (9 atoms, 1,188 k-points): 64 s on 4 vCPUs (Intel Xeon).", "r²SCAN single point (9 atoms, 576 k-points): 20 s on 4 vCPUs (AMD EPYC).", "Together these used 10 vCPU-minutes."]}}